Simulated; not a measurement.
{"formula": "Ca7Si3N2", "space_group": "P2/m", "property": "optical response and colour of a metal", "method": {"name": "r²SCAN", "program": "dft", "known_error": "In our tests on 21 metals, its reflectance near 633 nm missed the measured one by 4 percentage points in the median, but by 19 to 28 in copper, TiN and AuAl₂, and in an earlier test by 38 in VN."}, "notes": ["The spectrum is that of independent particles, without local fields or spin–orbit coupling. The free electrons' damping isn't calculated, but taken as 0.1 eV. The transitions between bands are smeared by 0.1 eV, and their lifetimes, which would smooth peaks and dips, are left out.", "A reflectance is a flat surface's at normal incidence, and the colour is that of its mirror reflection in daylight. They and ε are means over polarisations. The film is free-standing and has that mean ε, and the sunlight is AM1.5G. The sphere is far smaller than the wavelength, and a value for a range is a mean over photon energy.", "The lowest plasmon is taken as the first energy at which ε₁ rises through zero with an ε₂ under 2, or under 5 if that zero is sharp. The strongest peak of energy loss can lie far higher."], "structure": {"cell": {"a": 4.751, "b": 4.775, "c": 11.877, "beta": 100.37}, "sites": [["Ca", "1a", 0, 0, 0], ["Ca", "2m", 0.1902, 0, 0.402], ["Ca", "2m", 0.4116, 0, 0.8049], ["Ca", "2n", 0.0881, 0.5, 0.1907], ["Si", "1e", 0.5, 0.5, 0], ["Si", "2n", 0.3393, 0.5, 0.5695], ["N", "2m", 0.0932, 0, 0.2092]], "relaxed_in": "r²SCAN", "starting_structure": "a calculated one from the Alexandria database"}, "values": {"unscreened_plasma_energy_of_free_electrons_eV": 2.07, "least_unscreened_plasma_energy_over_polarisations_eV": 0.74, "polarisation_of_plasmon_and_onset": "in the direction in which the crystal conducts best", "lowest_plasmon_eV": 7.71, "interband_onset_eV": null, "reflectance_percent": {"450 nm": 34, "550 nm": 35, "633 nm": 31, "650 nm": 30}, "permittivity_at_633_nm": {"ε1": 9.5, "ε2": 5.7}, "interband_ε2": {"0.5 eV": 9.0, "0.75 eV": 5.6, "1 eV": 5.3, "1.25 eV": 3.6, "1.5 eV": 5.5, "2 eV": 6.0, "3 eV": 9.0, "5 eV": 5.8}, "colour_CIELAB": {"L*": 65, "a*": -4, "b*": 0, "C*": 4}, "sunlight_absorbed_by_an_opaque_piece_percent": 67, "daylight_through_a_10_nm_film_percent": 44, "width_of_hyperbolic_range_eV": 0.24, "absorption_of_a_small_sphere_in_water_um2_per_um3": {"400 to 700 nm": 11, "700 to 1350 nm": 5.5}, "mean_interband_ε2_from_800_to_2500_nm": 5.1}, "ground_state": {"method": "r²SCAN", "program": "dft", "energy_above_hull_meV_per_atom": 80, "magnetic_order": "none"}, "notes_on_the_results": {"notes": ["The free electrons' plasma energy is 2.07 eV (2.8 along a, 2.1 along b and 0.7 perpendicular to the ab plane). The plasmon is given for light polarised in the direction in which the crystal conducts best. That polarisation's ε₁ first rises through zero at 1.12 eV, but with an ε₂ of 6.6 that is too damped to count as a plasmon. The lowest zero that is sharp, or has little loss, is the plasmon at 7.71 eV.", "Up to 8 eV, the mean ε₂ of the transitions between bands has a local peak of 15 at 3.7 eV. For light polarised in the direction in which the crystal conducts best, the ε₂ of the transitions between bands is already over 1 at 0.3 eV, the lowest energy that is looked at, so no onset is given. A clear window, in which it stays under 1 just above the plasmon, is looked for only where the plasmon lies under 5 eV.", "At 633 nm, depending on the polarisation, the reflectance runs from 28 to 32%, a contrast of 4 points.", "Between 0.5 and 5 eV, a small sphere of it in water absorbs with its most prominent peak at 1.12 eV, where its cross-section for each volume is 6.8 μm² per μm³ and ε is 0.11 + 6.7i for the polarisation that absorbs most. By 5 eV that cross-section has risen further, to 88. The sphere's plasmon needs ε₁ near −3.5 and a small ε₂.", "From 0.38 eV to 0.62 eV the crystal is hyperbolic: ε₁ is negative for one polarisation and positive for another, and in both larger in size than ε₂. The loss matters least at 0.56 eV, where ε is −19 + 16i along a and 11 + 3.5i perpendicular to the ab plane. Its lower end is set by the positive ε₁, and just beyond it ε is 7.3 + 7.3i perpendicular to the ab plane. Its upper end is set by the negative ε₁, and just beyond it ε is −12 + 12i at 3° from a."]}, "run_times": {"this_property": ["r²SCAN single point with independent-particle optics (12 atoms, 240 k-points, 120-point k-mesh for the optics, 157 bands, k·p interpolation between the k-points): 44 s on 16 vCPUs (AMD EPYC)."]}}